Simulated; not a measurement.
{"material": "amorphous Al₆₇Mg₂₄Si₉ oxide", "family": "silicate glasses and oxynitrides", "design": {"base": "Al", "second": "Mg", "second_percent": 24, "third": "Si", "third_percent": 9, "fourth": null, "fourth_percent": 0, "nitrogen": 0}, "nominal_atomic_percent": {"Al": 27.63, "Mg": 9.9, "O": 58.76, "Si": 3.71}, "method": "One cell of this glass, which learned potentials quenched from the melt and DFT then relaxed. One cell's values scatter about the glass's. Springs kept the hot anions from pairing. So fast a quench leaves more disorder than a real glass has, and the composition may really crystallise or unmix. VASP then calculated the cells in r²SCAN+rVV10 at one k-point, without spin. A cell counts as relaxed if no force is over 0.15 eV/Å. A learned potential proposes how the ions follow a strain or a field, and directions in which it slides are pinned. That can leave one cell's modulus a fifth too high. The moduli are Voigt's averages, an upper bound. Neighbours are counted within 1.32 times the cation's usual distance to its three nearest anions, and their means are over the cations. The mean bond length averages each kind of bond's median. The formation energy is from the elements' crystals and molecules, whose runs had their own cutoff and k-meshes, with no correction. The electrons' responses are plain r²SCAN's. The spectrum is of independent electrons on a finer mesh, with the empty bands raised by HSE06's shift. Tauc's line is fitted where α is 30,000 to 200,000 per cm, and no gap is given where it ends well below the cells' lowest transitions. The index is at 633 nm, from ε∞ in a finite field, with that spectrum's dispersion.", "check_against_measurements": {"summary": "Against measurements on dense films and bulk glasses of oxides and oxynitrides, this method's mean error, and its root-mean-square error in a change, were: density 1% low and 5% (45 cases); Young's modulus 18% low and 21% (29 cases); index 1% high and 3% (34 cases); dielectric constant κ 3% low and 37% (76 cases); Tauc gap 13% low and 23% (31 cases, and 1 with no value). Over amorphous materials of all sorts, they were 1% high and 2% for 50 bond lengths, and 1% high and 13% for 53 coordination numbers. No formation energy or thermal conductivity was compared.", "properties": {"density": {"bar": "met", "least_change_taken_as_resolved": "12%"}, "Young's modulus": {"bar": "missed, with an error in a change of 21% (23% among films), against a bar of 11% and 64% for predicting no change", "least_change_taken_as_resolved": "26%"}, "refractive index": {"bar": "missed, with an error in a change of 4.1% among films, against a bar of 3.5% and 19% for predicting no change", "least_change_taken_as_resolved": "7%"}, "dielectric constant κ": {"bar": "missed, with an error in a change of 37% (45% among films), against a bar of 15% and 90% for predicting no change", "least_change_taken_as_resolved": "57%"}, "Tauc gap": {"bar": "missed, with an error in a change of 23%, against a bar of 9% and 39% for predicting no change", "least_change_taken_as_resolved": "26%"}, "mean bond length": {"bar": "missed, with an error in a change of 2.7% among films, against a bar of 2% and 22% for predicting no change", "least_change_taken_as_resolved": "4%"}, "mean coordination number": {"bar": "missed, with an error in a change of 13% (15% among films), against a bar of 10% and 69% for predicting no change", "least_change_taken_as_resolved": "17%"}}}, "atoms_in_the_cell": {"Al": 28, "Mg": 10, "O": 58, "Si": 3}, "density_g_per_cm3": 2.997, "youngs_modulus_gpa": 122.206, "mean_coordination": 4.463, "mean_bond_length_angstrom": 1.853, "formation_energy_ev_per_atom": -3.139, "static_dielectric_constant": 8.632, "refractive_index": 1.649, "tauc_gap_ev": 5.412, "bulk_modulus_gpa": 91.078, "shear_modulus_gpa": 47.873, "electronic_dielectric_constant": 2.68, "hse06_gap_between_levels_at_gamma_ev": 5.052, "failures": [], "structure_from_the_learned_potential": {"cubic_cell_side_angstrom": 10.37, "positions_angstrom": {"Al": [[7.923, 2.599, 7.647], [9.822, 9.592, 1.804], [9.193, 1.673, 0.083], [0.436, 6.389, 4.716], [2.709, 5.964, 2.238], [7.943, 7.155, 0.454], [4.772, 10.21, 0.223], [2.786, 1.305, 9.401], [0.265, 2.631, 8.369], [6.431, 8.984, 8.928], [3.464, 3.526, 5.641], [6.413, 0.062, 6.308], [1.067, 7.921, 7.511], [9.481, 3.744, 3.849], [6.459, 2.331, 1.731], [1.271, 1.596, 4.306], [6.533, 3.81, 4.912], [8.474, 1.254, 4.134], [5.937, 1.548, 9.099], [1.3, 8.825, 4.071], [3.484, 6.608, 4.73], [10.367, 4.923, 6.929], [4.255, 3.559, 0.653], [6.358, 7.035, 5.278], [2.321, 0.347, 2.053], [2.962, 4.386, 8.617], [5.709, 4.28, 7.948], [9.852, 4.65, 0.63]], "Mg": [[7.106, 9.304, 2.546], [5.88, 5.709, 2.63], [2.232, 0.271, 6.564], [1.484, 3.317, 1.354], [4.553, 8.951, 3.657], [10.303, 10.041, 8.864], [8.973, 8.867, 5.745], [4.656, 7.595, 0.875], [4.197, 8.006, 7.595], [6.61, 4.866, 10.315]], "O": [[6.528, 5.463, 4.411], [9.471, 3.323, 7.181], [6.406, 8.297, 4.076], [1.38, 1.151, 8.335], [0.957, 6.478, 6.44], [4.925, 2.875, 4.617], [1.343, 4.011, 7.857], [7.806, 7.83, 9.11], [4.095, 3.848, 7.275], [1.498, 6.422, 3.364], [2.738, 6.164, 8.751], [6.335, 6.661, 0.981], [5.817, 3.986, 1.657], [7.937, 0.198, 5.436], [2.97, 4.976, 4.946], [10.074, 0.193, 0.377], [4.209, 6.623, 3.001], [5.015, 0.268, 5.27], [8.018, 2.282, 1.114], [4.738, 6.916, 5.974], [2.911, 8.298, 4.512], [1.17, 10.346, 4.922], [7.803, 3.021, 3.979], [6.03, 9.033, 7.253], [6.684, 1.309, 7.475], [7.765, 7.25, 6.372], [8.745, 0.086, 2.884], [10.078, 9.013, 7.283], [1.158, 9.398, 2.38], [6.569, 5.799, 8.307], [6.778, 3.179, 9.039], [3.107, 4.317, 1.783], [6.561, 0.059, 9.914], [6.816, 3.734, 6.603], [8.624, 8.332, 1.48], [6.205, 1.211, 3.095], [3.66, 0.584, 3.221], [10.117, 4.131, 2.283], [2.759, 2.987, 9.974], [4.689, 4.531, 9.582], [2.781, 7.105, 0.851], [5.141, 1.864, 0.563], [8.445, 5.503, 0.272], [10.329, 3.077, 10.2], [2.432, 2.134, 5.522], [2.959, 0.224, 0.442], [1.511, 1.8, 2.545], [10.151, 8.0, 4.463], [5.178, 9.301, 1.73], [9.086, 1.466, 8.688], [9.286, 5.849, 7.995], [4.824, 8.564, 9.552], [4.323, 0.895, 8.734], [9.892, 4.935, 5.066], [10.004, 2.165, 4.438], [0.901, 7.898, 9.338], [0.959, 5.504, 0.287], [2.522, 8.876, 7.296]], "Si": [[4.869, 1.294, 4.039], [1.799, 6.719, 9.97], [7.913, 6.62, 7.875]]}}, "structure_relaxed_by_dft": {"cubic_cell_side_angstrom": 10.367, "positions_angstrom": {"Al": [[7.922, 2.596, 7.637], [9.82, 9.581, 1.804], [9.195, 1.672, 0.088], [0.43, 6.386, 4.712], [2.706, 5.96, 2.245], [7.944, 7.142, 0.457], [4.772, 10.218, 0.231], [2.785, 1.303, 9.391], [0.266, 2.632, 8.365], [6.43, 8.979, 8.928], [3.455, 3.523, 5.642], [6.409, 0.056, 6.306], [1.06, 7.924, 7.508], [9.475, 3.743, 3.847], [6.464, 2.333, 1.741], [1.266, 1.597, 4.3], [6.528, 3.812, 4.906], [8.463, 1.256, 4.123], [5.949, 1.544, 9.097], [1.299, 8.818, 4.065], [3.489, 6.611, 4.74], [0.002, 4.921, 6.929], [4.254, 3.549, 0.654], [6.366, 7.037, 5.281], [2.32, 0.346, 2.047], [2.966, 4.382, 8.618], [5.707, 4.273, 7.941], [9.843, 4.638, 0.629]], "Mg": [[7.104, 9.299, 2.548], [5.877, 5.709, 2.629], [2.21, 0.269, 6.557], [1.483, 3.323, 1.353], [4.556, 8.954, 3.666], [10.289, 10.044, 8.856], [8.972, 8.872, 5.737], [4.65, 7.604, 0.879], [4.194, 8.015, 7.598], [6.596, 4.866, 10.306]], "O": [[6.53, 5.469, 4.41], [9.467, 3.328, 7.182], [6.407, 8.303, 4.082], [1.38, 1.155, 8.327], [0.953, 6.48, 6.436], [4.92, 2.88, 4.618], [1.347, 4.011, 7.854], [7.799, 7.818, 9.112], [4.093, 3.849, 7.269], [1.484, 6.417, 3.354], [2.745, 6.159, 8.752], [6.328, 6.662, 0.978], [5.817, 3.987, 1.658], [7.929, 0.201, 5.427], [2.976, 4.979, 4.945], [10.069, 0.187, 0.376], [4.209, 6.622, 3.007], [5.013, 0.271, 5.269], [8.022, 2.294, 1.114], [4.746, 6.923, 5.976], [2.909, 8.294, 4.509], [1.166, 10.343, 4.909], [7.797, 3.022, 3.975], [6.032, 9.025, 7.254], [6.698, 1.293, 7.479], [7.771, 7.247, 6.369], [8.746, 0.082, 2.881], [10.072, 9.019, 7.277], [1.159, 9.392, 2.373], [6.57, 5.793, 8.297], [6.778, 3.175, 9.033], [3.11, 4.319, 1.776], [6.564, 0.055, 9.919], [6.809, 3.722, 6.596], [8.624, 8.322, 1.48], [6.209, 1.214, 3.103], [3.656, 0.595, 3.217], [10.118, 4.132, 2.285], [2.76, 2.983, 9.968], [4.691, 4.519, 9.579], [2.781, 7.097, 0.855], [5.143, 1.859, 0.578], [8.431, 5.487, 0.276], [10.336, 3.07, 10.196], [2.425, 2.13, 5.52], [2.957, 0.227, 0.436], [1.509, 1.799, 2.539], [10.146, 7.999, 4.462], [5.175, 9.304, 1.738], [9.086, 1.471, 8.69], [9.295, 5.851, 8.0], [4.821, 8.57, 9.552], [4.331, 0.905, 8.736], [9.893, 4.927, 5.069], [9.996, 2.161, 4.425], [0.896, 7.89, 9.334], [0.953, 5.493, 0.278], [2.516, 8.881, 7.301]], "Si": [[4.866, 1.3, 4.04], [1.798, 6.711, 9.968], [7.917, 6.617, 7.874]]}}, "run_times": ["melt and quench on the learned potential PET-MAD-S 1.6 (with VASP's single points, to correct its pressure), 6 runs (99 to 102 atoms): 6,591 to 8,798 s each on 4 vCPUs (AMD EPYC).", "r²SCAN+rVV10 relaxation in VASP, 6 runs (99 to 102 atoms): 262 to 498 s each on 16 vCPUs (AMD EPYC).", "r²SCAN response to a field in VASP, 4 runs (99 to 102 atoms): 546 to 720 s each on 16 vCPUs (AMD EPYC).", "r²SCAN+rVV10 force constants in VASP, 4 runs (99 to 102 atoms): 366 to 611 s each on 16 vCPUs (AMD EPYC, Intel Xeon).", "r²SCAN+rVV10 elastic constants in VASP, 6 runs (99 to 102 atoms): 682 to 963 s each on 16 vCPUs (AMD EPYC, Intel Xeon).", "HSE06 levels in VASP, 4 runs (99 to 102 atoms): 93 to 1,022 s each on 16 vCPUs (AMD EPYC, Intel Xeon).", "r²SCAN optical spectrum in VASP, 4 runs (99 to 102 atoms): 429 to 587 s each on 16 vCPUs (AMD EPYC)."]}